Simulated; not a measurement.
{"formula": "Fe5CoRh2", "space_group": "I4/mmm", "property": "plasma frequency and Fermi velocity", "method": {"name": "r²SCAN", "program": "Our DFT code and BoltzTraP2 26.3.1", "known_error": "In our tests on 28 metals, its plasma frequencies missed the measured ones by 13% in the median and were mostly too high, most of all in the magnets Fe and FeSn, at 1.7 and 2.6 times the measured."}, "notes": ["BoltzTraP2 interpolated the bands from 3434 irreducible k-points. The sums over the Fermi surface are at 300 K, without spin–orbit coupling. The plasma frequency is Drude's, unscreened. All electrons are taken to have one mean free path λ, which isn't calculated. Correlations that make electrons heavier are left out.", "These are the figures of the magnetic order that is given, and can change much with that order.", "The remaining notes are on the crystal's structure and ground state.", "r²SCAN puts the magnetic metals Cr, Fe and Co too low in energy beside many of their compounds, so one that has been made can seem unstable, most of all where that element is among its competing phases.", "r²SCAN can give a metal moments that are too large, or that the real one lacks, and can choose the wrong order."], "caution": "The crystal's structure or ground state is in some doubt; see the notes after the results.", "structure": {"cell": {"a": 4.124, "c": 11.74}, "sites": [["Fe", "2a", 0, 0, 0], ["Fe", "8g", 0, 0.5, 0.1186], ["Co", "2b", 0, 0, 0.5], ["Rh", "4e", 0, 0, 0.2507]], "relaxed_in": "r²SCAN", "starting_structure": "a calculated one from the Alexandria database"}, "values": {"plasma_frequency_eV": 4.43, "rms_fermi_velocity_1e5_m_per_s": 6.76, "resistivity_times_mean_free_path_1e-16_ohm_m2": 19.7, "lowest_plasma_frequency_eV": 4.37, "highest_plasma_frequency_eV": 4.55, "resistivity_times_mean_free_path_along_best_axis_1e-16_ohm_m2": 18.3, "resistivity_times_mean_free_path_along_worst_axis_1e-16_ohm_m2": 20.4, "spin_polarisation_of_current_percent": 77}, "ground_state": {"method": "r²SCAN", "program": "our DFT code", "energy_above_hull_meV_per_atom": 2, "magnetic_order": "ferromagnetic"}, "repeats": [{"of": "a sum over the Fermi surface", "report": ["Fermi surface at 300 K, on the structure that our DFT code relaxed, by BoltzTraP2 on VASP's bands in r²SCAN without spin–orbit coupling.", "The plasma frequency is 4.45 eV in the ab plane and 4.66 along c, with a root mean square of 4.52. The root-mean-square velocity is 6.94 × 10⁵ m/s.", "With one mean free path for all electrons, the resistivity times that path is 19.9 × 10⁻¹⁶ Ω m² in the ab plane and 17.8 along c, with a harmonic mean of 19.2.", "The mean plasma frequency is 4.27 eV for the majority spin and 1.48 eV for the minority spin, which add in squares. In this sum the two have 0.12 and 0.09 states per eV and atom, with root-mean-square velocities of 8.69 and 3.47 × 10⁵ m/s. With one relaxation time, the current's spin polarisation is 78%, in favour of the majority spin.", "Each run chooses its own uniform k-mesh, which here has 147,456 points, so part of any difference from another run may be the mesh's."], "run_times": {"this_calculation": ["BoltzTraP2, band interpolation and Boltzmann transport, 4 runs (8 atoms): from 25 s (15 bands, 525 irreducible k-points) to 36 s (15 bands, 187 irreducible k-points) on 4 vCPUs, summing to 2.0 min.", "BoltzTraP2, band interpolation and Boltzmann transport, 2 runs (8 atoms, 15 bands): 71 s (3,434 irreducible k-points) and 13 min (10,125 irreducible k-points) on 32 vCPUs (AMD EPYC)."]}}], "notes_on_the_results": {"notes": ["The plasma frequency is 4.37 eV in the ab plane and 4.55 along c, with a root mean square of 4.43.", "The resistivity times λ is 20.4 × 10⁻¹⁶ Ω m² in the ab plane and 18.3 along c, with a harmonic mean of 19.7.", "The mean plasma frequency is 4.16 eV for the majority spin and 1.50 eV for the minority spin, which add in squares. In these sums the two spins have 0.11 and 0.09 states per eV and atom, with root-mean-square velocities of 8.54 and 3.44 × 10⁵ m/s. With one relaxation time, the current's spin polarisation is 77%, in favour of the majority spin.", "The remaining notes are on the crystal's structure and ground state.", "The ground state leaves out spin–orbit coupling, which is strong on Rh, and can change or remove the moments, and with them the order and any gap."]}, "run_times": {"this_property": ["Our DFT code, r²SCAN single point with band energies, 19 runs (8 atoms, 864 k-points, spin-polarised): from 13 s (bands at 87 k-points) to 27 s (bands at 429 k-points) on 16 vCPUs (AMD EPYC), summing to 7.2 min.", "BoltzTraP2, band interpolation and Boltzmann transport, 4 runs (8 atoms): from 37 s (14 bands, 87 irreducible k-points) to 41 s (15 bands, 1,237 irreducible k-points) on 4 vCPUs (AMD EPYC), summing to 2.6 min.", "BoltzTraP2, band interpolation and Boltzmann transport (8 atoms, 15 bands, 3,434 irreducible k-points): 80 s on 32 vCPUs (Intel Xeon).", "Together these used 2.8 vCPU-hours."]}}